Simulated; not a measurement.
{"formula": "GaAlSn", "space_group": "P2_1/m", "property": "plasma frequency and Fermi velocity", "method": {"name": "r²SCAN", "program": "The DFT code and BoltzTraP2 26.3.1", "known_error": "In our tests on 28 metals, its plasma frequencies missed the measured ones by 13% in the median and were mostly too high, most of all in the magnets Fe and FeSn, at 1.7 and 2.6 times the measured."}, "notes": ["BoltzTraP2 interpolated the bands from 9570 irreducible k-points. The sums over the Fermi surface are at 300 K, without spin–orbit coupling. The plasma frequency is Drude's, unscreened. All electrons are taken to have one mean free path λ, which isn't calculated. Correlations that make electrons heavier are left out.", "The remaining notes are on the crystal's structure and ground state.", "r²SCAN puts grey tin, the reference for Sn, about 0.1 eV per atom too far below white tin, the metal (against the real difference in Mehl et al., arXiv:2010.07168). So a metal's formation energy can be about 0.1 eV too high for each Sn atom, as our fit to measured intermetallics also finds, with a wide scatter. That changes its energy above the hull only where elemental Sn is a competing phase."], "caution": "The crystal's structure or ground state is in some doubt; see the notes after the results.", "values": {"plasma_frequency_eV": 8.89, "rms_fermi_velocity_1e5_m_per_s": 12.3, "resistivity_times_mean_free_path_1e-16_ohm_m2": 8.13, "lowest_plasma_frequency_eV": 7.52, "highest_plasma_frequency_eV": 9.84, "resistivity_times_mean_free_path_along_best_axis_1e-16_ohm_m2": 6.62, "resistivity_times_mean_free_path_along_worst_axis_1e-16_ohm_m2": 11.1}, "structure": {"cell": {"a": 3.007, "b": 3.738, "c": 11.344, "beta": 97.42}, "sites": [["Ga", "2e", 0.2828, 0.25, 0.0702], ["Al", "2e", 0.1579, 0.25, 0.8111], ["Sn", "2e", -0.0539, 0.25, 0.3903]], "relaxed_in": "r²SCAN", "starting_structure": "a calculated one from the Alexandria database"}, "ground_state": {"method": "r²SCAN", "program": "dft", "energy_above_hull_meV_per_atom": 157, "magnetic_order": "none"}, "notes_on_the_results": {"notes": ["The plasma frequency is 9.84 eV along b, 9.16 along a and 7.52 normal to the ab plane, with a root mean square of 8.89. On their own k-mesh, these sums have 0.42 states per eV and atom at the Fermi level.", "The resistivity times λ is 6.62 × 10⁻¹⁶ Ω m² along b, 7.81 along a and 11.1 normal to the ab plane, with a harmonic mean of 8.13.", "The remaining notes are on the crystal's structure and ground state.", "The crystal's relaxation moved far from the starting structure."]}, "run_times": {"this_property": ["r²SCAN single point with band energies (6 atoms, 384 k-points, bands at 167 k-points): 18 s on 4 vCPUs (Intel Xeon).", "r²SCAN single point with band energies, 12 runs (6 atoms, 384 k-points): from 5 s (bands at 320 k-points) to 32 s (bands at 1,688 k-points) on 16 vCPUs, summing to 3.6 min.", "BoltzTraP2, band interpolation and Boltzmann transport, 3 runs (6 atoms, 10 bands): from 17 s (167 irreducible k-points) to 21 s (1,182 irreducible k-points) on 4 vCPUs (AMD EPYC), summing to 59 s.", "BoltzTraP2, band interpolation and Boltzmann transport, 2 runs (6 atoms, 10 bands): 43 s (3,377 irreducible k-points) and 5.8 min (9,570 irreducible k-points) on 32 vCPUs.", "Together these used 4.5 vCPU-hours."]}}